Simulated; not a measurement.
{"formula": "ZnGeAsP", "space_group": "Cc", "property": "Seebeck coefficient against doping and temperature", "of": {"carriers": "electrons"}, "method": {"name": "Boltzmann equation at a constant relaxation time, on HSE06's bands with spin–orbit coupling, as our own script fitted them to its levels and r²SCAN's", "program": "The DFT code and BoltzTraP2 26.3.1", "known_error": "In our only tests with gaps over 1 eV in r²SCAN, on three oxides and TiCoSb, whose gaps reach 2.2 eV, it fell short of all 14 measured coefficients, typically by a third."}, "notes": ["BoltzTraP2 interpolated the bands from 608 k-points that symmetry leaves distinct, and misses further points near the edges by about 2 meV.", "Each mass is that of one parabolic band with as many electrons and the same conductivity or Seebeck coefficient.", "The values without an axis are for grains of all orientations side by side. In so low a symmetry the axes are the conductivity's principal ones, which are found anew at each doping and temperature.", "While one sign of carrier conducts, the coefficient depends on how the relaxation time changes with energy, and not on its length. The second set of values has scattering in proportion to the density of states, which in doped crystals missed measurements by more, nearly always falling short, and sometimes had the wrong sign.", "Doping only moves the Fermi level in the static crystal's bands, which is crude at 10²¹ per cm³. Phonon drag and polarons are left out, and whether the crystal can be so doped or so heated isn't calculated.", "The remaining notes are on the crystal's structure and ground state.", "The gap in r²SCAN is typically 20 to 30% too narrow, by our tests."], "values": {"net_doping_per_cm3": [1e+18, 1e+19, 1e+20, 1e+21], "seebeck_coefficient_microvolt_per_K": {"300 K": [-433, -254, -129, -50], "600 K": [-591, -397, -222, -95], "900 K": [-673, -476, -287, -130]}, "seebeck_coefficient_with_scattering_by_density_of_states_microvolt_per_K": {"300 K": [-311, -138, -35, -14], "600 K": [-451, -259, -104, -33], "900 K": [-540, -344, -166, -53]}, "seebeck_coefficient_by_axis_microvolt_per_K": {"best conducting": {"300 K": [-418, -239, -119, -50], "600 K": [-576, -381, -211, -99], "900 K": [-660, -463, -276, -137]}, "second": {"300 K": [-418, -240, -124, -48], "600 K": [-583, -389, -219, -97], "900 K": [-671, -474, -287, -133]}, "third": {"300 K": [-500, -306, -149, -52], "600 K": [-624, -426, -240, -87], "900 K": [-691, -493, -300, -121]}}, "conductivity_over_relaxation_time_1e18_per_ohm_m_s": {"300 K": [0.12, 1.2, 11, 80], "600 K": [0.1, 1.0, 9.6, 76], "900 K": [0.088, 0.88, 8.5, 71]}, "conductivity_over_relaxation_time_by_axis_1e18_per_ohm_m_s": {"best conducting": {"300 K": [0.16, 1.5, 12, 82], "600 K": [0.12, 1.1, 10, 78], "900 K": [0.094, 0.93, 8.9, 73]}, "second": {"300 K": [0.14, 1.3, 11, 79], "600 K": [0.1, 1.0, 9.5, 75], "900 K": [0.088, 0.87, 8.4, 70]}, "third": {"300 K": [0.067, 0.75, 9.3, 78], "600 K": [0.085, 0.86, 8.8, 75], "900 K": [0.082, 0.82, 8.2, 69]}}, "undoped_seebeck_coefficient_microvolt_per_K": {"900 K": -232}, "undoped_seebeck_coefficient_with_scattering_by_density_of_states_microvolt_per_K": {"900 K": -31}, "undoped_seebeck_coefficient_by_axis_microvolt_per_K": {"best conducting": {"900 K": -215}, "second": {"900 K": -239}, "third": {"900 K": -243}}, "undoped_conductivity_over_relaxation_time_1e18_per_ohm_m_s": {"900 K": 0.00051}, "undoped_conductivity_over_relaxation_time_by_axis_1e18_per_ohm_m_s": {"best conducting": {"900 K": 0.00052}, "second": {"900 K": 0.0005}, "third": {"900 K": 0.0005}}, "undoped_carriers_of_each_sign_per_cm3": {"900 K": 3400000000000000.0}, "fermi_level_above_the_conduction_band_bottom_eV": {"300 K": [-0.05, 0.02, 0.11, 0.3], "600 K": [-0.19, -0.06, 0.07, 0.28], "900 K": [-0.36, -0.18, 0.01, 0.25]}, "conductivity_mass_in_electron_masses": {"300 K": [0.24, 0.24, 0.26, 0.35], "600 K": [0.28, 0.28, 0.29, 0.37], "900 K": [0.32, 0.32, 0.33, 0.4]}, "seebeck_mass_in_electron_masses": {"300 K": [0.63, 0.7, 1.1, 1.7], "600 K": [1.1, 1.1, 1.3, 1.7], "900 K": [1.3, 1.4, 1.4, 1.7]}, "highest_power_factor_over_relaxation_time_1e10_W_per_m_K2_s": {"300 K": 21, "600 K": 69, "900 K": 120}, "doping_at_that_power_factor_per_cm3": {"300 K": 3e+20, "600 K": 7e+20, "900 K": 9e+20}, "seebeck_coefficient_at_that_power_factor_microvolt_per_K": {"300 K": -89, "600 K": -108, "900 K": -137}, "with_a_coefficient_of_at_least_100_microvolt_per_K": {"highest_power_factor_over_relaxation_time_1e10_W_per_m_K2_s": {"300 K": 21}, "doping_at_that_power_factor_per_cm3": {"300 K": 2e+20}, "seebeck_coefficient_at_that_power_factor_microvolt_per_K": {"300 K": -102}}, "gap_of_these_bands_eV": 1.57}, "structure": {"cell": {"a": 7.87, "b": 7.863, "c": 6.72, "beta": 125.5}, "sites": [["Zn", "4a", 0, 0.1345, 0], ["Ge", "4a", 0.0136, 0.3798, 0.5001], ["As", "4a", 0.1341, 0.1245, 0.7501], ["P", "4a", 0.1317, 0.3781, 0.2505]], "relaxed_in": "r²SCAN", "starting_structure": "a calculated one from the Open Quantum Materials Database"}, "ground_state": {"method": "r²SCAN", "program": "dft", "energy_above_hull_meV_per_atom": 3, "magnetic_order": "none"}, "notes_on_the_results": {"notes": ["The bands are r²SCAN's, corrected by a fit to HSE06's own levels at 62 k-points. Near the edges the fit misses a point that is left out of it by about 4 meV, on average.", "The bands have a gap of 1.57 eV, against a gap of 1.12 eV in r²SCAN with spin–orbit coupling.", "Within 0.3 eV of their bottom, the conduction bands have minima at the zone-boundary point k = (0, 1, 0) (one valley), at the zone-boundary point k = (1, 0, −0.5) (one valley, 0.03 eV higher), at the zone-boundary point k = (1, 0, −0.5) (one valley, 0.05 eV higher), at Γ (one valley, 0.08 eV higher) and further off at other points. Here k is in the reciprocal axes of the conventional cell. Valleys with a barrier of under 15 meV between them count as one.", "The undoped values hang on the gap, and the coefficient above all on the assumption that electrons and holes have the same relaxation time. At 900 K they hold only for a perfect crystal, since a real one's defects can outnumber so few carriers. At 300 and 600 K the gap is too wide for the sums to give them.", "The highest power factor is sought among the dopings of 10¹⁷ to 10²¹ per cm³ that give the coefficient the carriers' own sign, and leave the Fermi level within 0.5 eV of the gap. At 300 K its coefficient is under 100 μV/K in size, so the carriers' own conduction of heat would leave a poor thermoelectric."]}, "run_times": {"this_property": ["r²SCAN+SOC single point with band energies, 9 runs (8 atoms, 60 k-points): from 8 s (bands at 5 k-points) to 34 s (bands at 147 k-points) on 16 vCPUs (AMD EPYC), summing to 3.1 min.", "Gaussian-process model of a hybrid's correction to the bands, 4 runs: 3 to 4 s each on 4 vCPUs (AMD EPYC), summing to 14 s.", "HSE06+SOC single point with band energies, 3 runs (8 atoms, 3×3×3 k-mesh, light settings): from 91 s to 94 s (both of those: bands at 16 k-points) on 16 vCPUs (AMD EPYC), summing to 4.6 min.", "BoltzTraP2, band interpolation and Boltzmann transport (8 atoms, 16 bands, 608 irreducible k-points): 43 s on 4 vCPUs (AMD EPYC).", "BoltzTraP2, band interpolation and search for valleys (8 atoms, 16 bands, 608 irreducible k-points): 40 s on 4 vCPUs (AMD EPYC).", "Together these used 2.2 vCPU-hours."]}}